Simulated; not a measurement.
{"formula": "RbNpCl4", "space_group": "C2/c", "property": "relaxed structure and formation energy", "method": {"name": "r²SCAN+rVV10", "program": "dft", "known_error": "On compounds of Pa to Cm in our tests, with or without rVV10, it missed over 50 measured formation enthalpies by 0.07 to 0.08 eV per atom and 147 volumes by 2.2% on average."}, "notes": ["The values with spin–orbit coupling rest on a further run, with no atom moved and the spins started along c. All the others leave it out. With Pa to Cm we haven't tested the coupling's effect on the formation energy against measurement, and it can differ much between functionals and between programs.", "The hull is built from a list of measured and predicted phases of these elements, in the same method. Most of those were relaxed by a learned potential and then loosely by DFT, which in a few left the potential's cell as it was.", "In our tests the cohesive energies of Th to Cm missed by up to 1 eV per atom.", "A label such as Cl1 counts that element's sites, in the structure's order.", "The formation energy is relative to bcc Rb, α-Np and Cl₂ molecules.", "Our list of phases has no other structure of this formula, so none was compared.", "A partly filled 5f shell has several states in r²SCAN, and a calculation can end in one that is up to 0.1 eV per atom above the lowest, with another gap and another ranking of the magnetic orders.", "The moments on neptunium are the spins alone, without the orbital moment, which opposes the spin and is usually as large or larger. The real moments on neptunium, and their order, may be quite different, or they may vanish.", "Neptunium has no stable isotope, so this crystal is radioactive.", "Its two gaps alone don't show whether spin–orbit coupling has inverted the bands.", "With spin–orbit coupling a gap in r²SCAN+rVV10 is usually too narrow, unless the bands are inverted, so it needn't be nearer the real one than the gap without.", "r²SCAN+rVV10 can choose the wrong magnetic order, or give one to a crystal that really has none."], "caution": "Some of these results are doubtful; see the notes after them.", "values": {"formation_energy_eV_per_atom": -2.374, "energy_above_hull_meV_per_atom": 110, "cohesive_energy_eV_per_atom": 4.21, "band_gap_eV": 0.62, "gap_is_direct": true, "least_direct_gap_eV": 0.62, "density_g_per_cm3": 4.13, "volume_Å3_per_atom": 31.15, "magnetic_order": "ferromagnetic", "kind_of_order_is_decided_in_this_method": false, "net_moment_μB_per_formula_unit": 4.0, "formation_energy_with_spin_orbit_eV_per_atom": -2.339, "band_gap_with_spin_orbit_eV": 0.34, "dimensions_of_bonding": 3, "is_polar": false, "nearest_neighbours_Å": {"Np–Cl": 2.84, "Rb–Cl": 3.3}, "neighbours": {"Rb": "8 Cl at 3.30 to 3.40 Å", "Np": "8 Cl at 2.84 to 2.89 Å and 2 Np at 3.47 Å", "Cl1": "2 Np at 2.84 and 2.86 Å (75° apart) and 2 Rb at 3.30 and 3.36 Å", "Cl2": "2 Np at 2.88 and 2.89 Å (74° apart) and 2 Rb at 3.31 and 3.40 Å"}, "lowest_mixture_of_other_formulas": [{"formula": "Rb2NpCl5", "space_group": "Pnma", "share_of_atoms": 0.667, "formation_energy_eV_per_atom": -2.46, "structure_is_by_analogy": true}, {"formula": "NpCl3", "space_group": "P6_3/m", "share_of_atoms": 0.333, "formation_energy_eV_per_atom": -2.533, "structure_is_from": "the Materials Project"}], "energy_above_that_mixture_meV_per_atom": 110}, "structure": {"cell": {"a": 8.117, "b": 13.63, "c": 6.933, "beta": 102.98}, "sites": [["Rb", "4e", 0, 0.144, 0.25], ["Np", "4e", 0, 0.4966, 0.25], ["Cl", "8f", 0.0882, 0.3421, 0.5285], ["Cl", "8f", 0.2228, 0.0521, 0.931]], "relaxed_in": "r²SCAN+rVV10", "before_relaxation": {"source": "a calculated one from the Alexandria database", "space_group": "C2/c", "cell": {"a": 8.311, "b": 14.393, "c": 6.763, "beta": 102.56}, "sites": [["Rb", "4e", 0, 0.1477, 0.25], ["Np", "4e", 0, 0.4962, 0.25], ["Cl", "8f", 0.0785, 0.3467, 0.5248], ["Cl", "8f", 0.2279, 0.044, 0.9308]]}}, "notes_on_the_results": {"notes": ["DFT reaches this structure both by itself and after a learned potential has taken the relaxation's first steps. No distortion of lower symmetry was looked for, except any that an order of spins or orbitals brings, so the crystal may be unstable against one.", "Through its 8 Cl, Np shares faces with 2 Np. That count leaves out Rb.", "The magnetic order is undecided, since the lowest states are too close to rank with confidence.", "The band gap is direct, at Γ. Both edges of the gap belong to the majority spin. The valence bands are as high at the zone-boundary point k = (0, 1, 0), to within 0.01 eV. r²SCAN puts the filled 5f levels of neptunium too high and the empty ones too low, so the real gap may be much wider than r²SCAN's, as it was by 1.5 to 2 eV in our tests of three dioxides. Here k is in the reciprocal axes of the conventional cell."]}, "run_times": {"relaxation_and_ground_state": ["The learned potential PET-OMat, first guess at the structure, which DFT may not use (12 atoms): 13 s on 4 vCPUs (AMD EPYC).", "r²SCAN+rVV10 single point, 5 runs (12 atoms, spin-polarised): from 2.3 min (36 k-points, light settings) to 7.3 min (24 k-points) on 4 vCPUs (Intel Xeon), summing to 18 min.", "r²SCAN+rVV10 single point, 13 runs (spin-polarised): from 40 s (12 atoms, 40 k-points, light settings) to 2.9 min (24 atoms, 18 k-points, light settings) on 16 vCPUs (Intel Xeon), summing to 20 min.", "r²SCAN+rVV10 relaxation, 2 runs (12 atoms, spin-polarised): 94 s (24 k-points, 5 steps) and 5.0 min (60 k-points, 6 steps) on 16 vCPUs (Intel Xeon).", "r²SCAN+rVV10 single point with band energies, 3 runs (12 atoms, spin-polarised): from 66 s (36 k-points, bands at 12 k-points) to 2.5 min (120 k-points, bands at 128 k-points) on 16 vCPUs (Intel Xeon), summing to 5.5 min.", "r²SCAN+rVV10+SOC single point with band energies, 2 runs (12 atoms, 36 k-points): 4.5 min (bands at 12 k-points) and 12 min (with a search for the band edges over many further k-points) on 16 vCPUs (Intel Xeon).", "Together these used 14 vCPU-hours."]}}